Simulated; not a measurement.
{"title": "K dissolved in W₂C", "series": ["Guests in W₂C, on the W site", "K in conducting carbides, on a metal's site"], "method": "Plane-wave PAW DFT in our DFT code, in a neutral periodic cell of the ideal crystal, of fixed size, at 0 K, with no zero-point energy or spin–orbit coupling. The learned potentials PET-MAD-S 1.6 and PET-OMat-S 1.0 proposed starting structures, and give none of the values. r²SCAN relaxed them with quicker settings: a 2×2×2 k-mesh, a smearing of 0.2 eV, coarser grids, larger cores for a host's late metals, and plane waves that fade out around 390 eV. r²SCAN's energies are single points at those structures, on a 6×6×6 mesh (interpolated from a coarser one) with that cutoff at 390 eV and a search for lower electronic and magnetic states, and are extrapolated from a smearing of 0.1 eV to none. PBEsol, RPBE and optB86b-vdW gave single points on the coarse mesh, with spin only where r²SCAN has moments and with those structures stretched to each one's own lattice, and take r²SCAN's correction for the mesh.", "definitions": "A solution energy is that of putting one guest atom in the crystal, and is positive where that costs energy. The guest comes from body-centred cubic K. A removed host atom goes to a reservoir at either of two limits. Each is where the host meets that pure element (body-centred cubic W; diamond) or, if that comes first, where the other element's vacancies cost nothing. Each method has its own limits, which are named as in r²SCAN. These are outer bounds, which ignore antisites, the host's other compounds and any that the guest would form. A relaxation volume is by how much the defect would swell the crystal at a fixed shape (which the bulk modulus also assumes), from the cell's pressure. The strain energy is roughly what that swelling would take off the solution energy, and hasn't been taken off. A route's highest saddle includes the making of any vacancy, and so is its activation energy in equilibrium, along its easiest direction. Routes and sites that aren't listed aren't compared, and may be lower.", "known_errors": "These solution energies haven't been checked against measurements. In compounds, activation energies were on average 51% off the measured ones, and 9 of 10 were too high. That misses our mark for the values. In tests, a final mesh 1.6 times as dense moved 9 solution energies by 0.03 eV on average (0.9% of their size, and 0.06 eV at most). Cells of twice the size moved 15 solution energies by 0.05 eV on average (1.4% of their size, and 0.19 eV at most). VASP in our DFT code's place moved 9 solution energies by 0.01 eV on average (0.3% of their size, and 0.03 eV at most).", "host": {"name": "W₂C", "structure": "ε-Fe₂N type, a hexagonal metal with half its octahedral holes filled", "space_group": "P-31m (162)", "r²SCAN lattice constants, Å": [5.226, 5.226, 4.745], "r²SCAN bulk modulus, GPa": 352, "supercell": "108 sites, at least 11.48 Å from their images", "formation energy, eV per atom": {"r²SCAN": -0.03, "PBEsol": -0.08, "RPBE": -0.05, "optB86b-vdW": -0.07}, "r²SCAN mean Bader charges, e": {"W": 0.89, "C": -1.78}, "r²SCAN chemical potentials, in eV from the pure elements'": {"W-rich": {"W": 0.0, "C": -0.08}, "C-rich": {"W": -0.04, "C": 0.0}}}, "sites": {"on the W site": {"solution energy, eV": {"against pure W": {"r²SCAN": 5.27, "PBEsol": 5.44, "RPBE": 5.56, "optB86b-vdW": 5.13}, "W-rich": {"r²SCAN": 5.27, "PBEsol": 5.42, "RPBE": 5.53, "optB86b-vdW": 5.11}, "C-rich": {"r²SCAN": 5.23, "PBEsol": 5.31, "RPBE": 5.48, "optB86b-vdW": 5.03}}, "agreement": "r²SCAN, PBEsol, RPBE and optB86b-vdW put its value against pure W from 5.13 to 5.56 eV, a spread of 8% of r²SCAN's value.", "in r²SCAN": {"guest's nearest atoms' distances, Å": {"C": [2.29, 2.33, 2.33], "W": [2.9, 2.91]}, "guest's Bader charge, e": 0.52, "guest's Bader volume, Å³": 12.0, "guest's moment, μB": 0.0, "relaxation volume, Å³": 9.2, "those distances in the perfect crystal, Å": {"C": [2.1, 2.12, 2.12]}, "guest's distance from the site, Å": 0.16, "largest move of a host atom, Å": 0.22, "strain energy of the fixed cell, eV": 0.07, "atoms around the guest (x y z from it, Å)": "C -0.99 -1.72 1.15; C -0.97 1.56 -1.44; C 1.84 -0.06 -1.44; W -1.79 -0.14 2.28; W 0.77 -1.62 2.28; W 0.90 1.56 2.39; W -0.10 3.02 -0.16; W 2.67 1.42 -0.16; W 0.85 1.47 -2.52; W -2.71 1.53 -0.21; W 2.68 -1.58 -0.21; W -0.02 -3.16 -0.04; W -2.73 -1.60 -0.04; W -1.81 0.06 -2.62; W 0.95 -1.54 -2.62; C 1.67 2.89 0.98"}}}, "compared": {"W-rich": {"each route's highest saddle over the guest on its lowest site, or in a pair with a vacancy where that lies lower, eV": {"by W vacancies": {"r²SCAN": 4.63, "PBEsol": 4.78, "RPBE": 4.42, "optB86b-vdW": 4.55}}, "such a pair's depth under the lowest site, with its vacancy paid for and with no clusters, eV": {"on W sites": {"r²SCAN": 0.67, "PBEsol": 0.12, "RPBE": 0.53, "optB86b-vdW": 0.25}}}, "C-rich": {"each route's highest saddle over the guest on its lowest site, or in a pair with a vacancy where that lies lower, eV": {"by W vacancies": {"r²SCAN": 4.63, "PBEsol": 4.78, "RPBE": 4.42, "optB86b-vdW": 4.55}}, "such a pair's depth under the lowest site, with its vacancy paid for and with no clusters, eV": {"on W sites": {"r²SCAN": 0.71, "PBEsol": 0.23, "RPBE": 0.58, "optB86b-vdW": 0.33}}}}, "run_times": ["r²SCAN relaxation of the perfect supercell, in our DFT code (108 atoms): 67 s on 16 vCPUs (AMD EPYC).", "r²SCAN single points at the full cutoff, on the fine mesh with a search for lower electronic states, and on the coarse mesh, in our DFT code (108 atoms): 390 s on 32 vCPUs (AMD EPYC).", "single points in PBEsol, RPBE, optB86b-vdW, in our DFT code (108 atoms): 149 s on 8 vCPUs (AMD EPYC).", "relaxations of a reference crystal or molecule in each functional, in our DFT code, 8 runs (1 to 9 atoms): 4 to 70 s each on 8 vCPUs (AMD EPYC).", "a search for single sites' forms with the learned potential PET-OMat-S 1.0, which only proposes structures (108 atoms): 44 s on 4 vCPUs (Intel Xeon).", "r²SCAN relaxations of one site, in our DFT code (108 atoms): 114 s on 8 vCPUs (AMD EPYC 9755).", "r²SCAN single points at the full cutoff, on the fine mesh with a search for lower electronic states, and on the coarse mesh, in our DFT code (108 atoms): 28 s on one H100.", "single points in PBEsol, RPBE, optB86b-vdW, in our DFT code (108 atoms): 12 s on one H100."]}